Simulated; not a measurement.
{"formula": "ErPdAl", "space_group": "Pnma", "property": "electric field gradients and quadrupole couplings", "method": {"name": "r²SCAN", "program": "our DFT code", "known_error": "In our tests on 74 crystals, 83 quadrupole couplings of various elements lay typically 10% from the measured ones, and within 25% four times in five, though small ones can be far off."}, "notes": ["The gradients are for atoms at rest. Vzz is the tensor's principal value of largest size. A coupling is the size of eQVzz/h, for the isotope's tabulated quadrupole moment Q (Stone, IAEA, INDC(NDS)-0833, 2021).", "The gradient at Pd is what is left of large parts that cancel. In our repeats of gradients over 0.3 × 10²¹ V/m² that passed our other checks, our DFT code's and VASP's sizes differed by over a quarter at 3 of 36 sites of Pd and 12 of 55 of Pt.", "In our tests on five metals of lanthanides with 4f in the core, each relaxed in both codes, our DFT code's and VASP's gradients at atoms other than the lanthanide and Pt differed by up to a quarter, and small ones and their asymmetries by more.", "Any hyperfine field from the 4f moments of Er is left out.", "The remaining notes are on the crystal's structure and ground state.", "Er is calculated as trivalent, with its 4f electrons held in the core, so their moment and levels are left out. Its PAW file is pslibrary's, regenerated with an added f projector that was set by agreement with VASP."], "caution": "Some of these results are doubtful; see the notes after them.", "values": {"sites": {"Er": {"Vzz_1e21_V_per_m2": null}, "Pd": {"Vzz_1e21_V_per_m2": 14.3, "asymmetry": 0.39, "isotope": "105Pd", "quadrupole_coupling_size_MHz": 229, "highest_NQR_line_MHz": 66.8}, "Al": {"Vzz_1e21_V_per_m2": -1.22, "asymmetry": 0.76, "Vzz_axis": "at 62° to its shortest bond (to Pd)", "isotope": "27Al", "quadrupole_coupling_size_MHz": 4.31, "highest_NQR_line_MHz": 1.19}}}, "structure": {"cell": {"a": 6.807, "b": 4.397, "c": 7.717}, "sites": [["Er", "4c", 0.0335, 0.25, 0.1799], ["Pd", "4c", 0.2686, 0.25, 0.8808], ["Al", "4c", 0.142, 0.25, 0.5614]], "relaxed_in": "r²SCAN", "starting_structure": "a calculated one from the Materials Project"}, "ground_state": {"method": "r²SCAN", "program": "our DFT code", "energy_above_hull_meV_per_atom": 0, "magnetic_order_without_4f_moments": "none"}, "notes_on_the_results": {"notes": ["In 10²¹ V/m², Vzz comes out as +11.0 (asymmetry 0.06) at Er. That isn't given as a value, since the 4f electrons are frozen as a round shell, which leaves out their own gradient.", "By Löwdin's projections, Al's p orbital along the axis of Vzz holds 0.88 electrons, and the two across it 0.78 each on average. These counts move charge from anions to cations, so they compare only between sites with like neighbours, and to about 0.03 electron. In our tests an imbalance of under 0.2 electron followed the gradient poorly.", "At Pd, a coarser mesh of k-points may change the gradient by up to a quarter, or by 0.04 × 10²¹ V/m² where it is small."]}, "run_times": {"this_property": ["Our DFT code, r²SCAN single point with electric field gradients, 2 runs (12 atoms): 10 s (400 k-points) and 15 s (840 k-points) on 16 vCPUs (AMD EPYC).", "Our DFT code, r²SCAN single point (12 atoms, 400 k-points): 14 s on 16 vCPUs (AMD EPYC).", "Together these used 10 vCPU-minutes."]}}